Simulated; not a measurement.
{"series": "added X (9.0 per nm², or 3/4 for each (1×1) cell of the unreconstructed face), on bare Ag(100)", "what_changes": "the halogen X", "about": "These values are gathered from the members' own records, and the series may have further members that aren't given here. A pair of members is compared in the methods that have both. The methods disagree on it if two put it in opposite orders, each by more than any stated margin, and it's otherwise too close to tell if one is within that margin. Signs are counted likewise. A percentage is null where the mean size is within the margin. Agreement between methods doesn't show that they're right.", "quantities": [{"quantity": "the mean energy of 1/2 X₂(g) → X(surface), in eV", "methods_and_checks": ["r²SCAN+rVV10, on the lowest structures that a search on learned potentials and DFT's relaxations found. A mean or a change counts from the starting surface. RPBE and rev-vdW-DF2 are single points on the r²SCAN+rVV10 structures and lattice, and of those only rev-vdW-DF2 has dispersion. The cell keeps the untreated lattice, so a modified layer can be strained. Energies have no zero-point, thermal or spin–orbit terms, and none is a barrier. Against measurements, r²SCAN+rVV10 overbound atoms on metals by a mean 12% of their bonds (28% for halogens), where RPBE erred by 5%, and its shifts of levels were off by 38%. Both missed our marks."], "members": [{"member": "F", "note": "The added atoms lie on the surface, and break none of its back bonds.", "r²SCAN+rVV10": -2.84, "RPBE": -2.07, "rev-vdW-DF2": -2.44}, {"member": "Cl", "note": "Back bonds broken in the cell: 20. Added atoms that lie beneath a neighbour: 2. Atoms other than H, N, O, S and halogens that lie over 1.2 Å from the starting places that they best match: 3 Ag (up to 4.1 Å; 3 lifted by over 1.5 Å, and at most 2.7).", "r²SCAN+rVV10": -1.76, "RPBE": -1.05, "rev-vdW-DF2": -1.45}, {"member": "Br", "note": "Back bonds broken in the cell: 20. Added atoms that lie beneath a neighbour: 5. Atoms other than H, N, O, S and halogens that lie over 1.2 Å from the starting places that they best match: 3 Ag (up to 4.6 Å; 3 lifted by over 1.5 Å, and at most 4.5).", "r²SCAN+rVV10": -1.59, "RPBE": -0.91, "rev-vdW-DF2": -1.31}, {"member": "I", "note": "Back bonds broken in the cell: 32. Added atoms that lie beneath a neighbour: 3. Atoms other than H, N, O, S and halogens that lie over 1.2 Å from the starting places that they best match: 4 Ag (up to 7.4 Å; 4 lifted by over 1.5 Å, and at most 5.0). New bonds among the surface's own atoms: 4 Ag–Ag.", "r²SCAN+rVV10": -1.37, "RPBE": -0.77, "rev-vdW-DF2": -1.16}], "agreement": {"margin": 0.03, "all methods": {"on_each_member's_sign": {"agree": 4, "disagree": 0}, "on_each_pair's_order": {"agree": 6, "disagree": 0}}, "RPBE against r²SCAN+rVV10": {"on_each_member's_sign": {"agree": 4, "disagree": 0}, "on_each_pair's_order": {"agree": 6, "disagree": 0}, "mean_difference": 0.69, "mean_absolute_difference_as_percent_of_the_mean_size": 36.5, "mean_absolute_difference_in_changes_between_members_as_percent_of_their_mean_size": 11.8}, "rev-vdW-DF2 against r²SCAN+rVV10": {"on_each_member's_sign": {"agree": 4, "disagree": 0}, "on_each_pair's_order": {"agree": 6, "disagree": 0}, "mean_difference": 0.3, "mean_absolute_difference_as_percent_of_the_mean_size": 15.9, "mean_absolute_difference_in_changes_between_members_as_percent_of_their_mean_size": 13.1}}}, {"quantity": "the change of the work function, in eV", "methods_and_checks": [{"for": ["F"], "about": "r²SCAN+rVV10, on the lowest structures that a search on learned potentials and DFT's relaxations found. A mean or a change counts from the starting surface. RPBE and rev-vdW-DF2 are single points on the r²SCAN+rVV10 structures and lattice, and of those only rev-vdW-DF2 has dispersion. The cell keeps the untreated lattice, so a modified layer can be strained. Energies have no zero-point, thermal or spin–orbit terms, and none is a barrier. Against measurements, r²SCAN+rVV10 overbound atoms on metals by a mean 12% of their bonds (28% for halogens), where RPBE erred by 5%, and its shifts of levels were off by 38%. Both missed our marks."}, {"for": ["Cl", "Br", "I"], "about": "r²SCAN+rVV10, on the lowest structures that a search on learned potentials and DFT's relaxations found. A mean or a change counts from the starting surface. RPBE and rev-vdW-DF2 are single points on the r²SCAN+rVV10 structures and lattice, and of those only rev-vdW-DF2 has dispersion. The cell keeps the untreated lattice, so a modified layer can be strained. Energies have no zero-point, thermal or spin–orbit terms, and none is a barrier. Against measurements, r²SCAN+rVV10 overbound atoms on metals by a mean 12% of their bonds (28% for halogens), where RPBE erred by 5%, and its shifts of levels were off by 38%. Both missed our marks. A rebuilt layer's shift of levels depends on the structure that its search ended in, which all the methods share. In 76 such layers a second search moved it by a mean 22% (0.24 eV) in r²SCAN+rVV10, and by up to 2 eV, with a change of sign. It moved 78 plain overlayers' shifts by a mean 4%, and seven of those by 0.05 to 0.5 eV."}], "members": [{"member": "F", "r²SCAN+rVV10": 2.69, "RPBE": 2.58, "rev-vdW-DF2": 2.55}, {"member": "Cl", "r²SCAN+rVV10": 1.62, "RPBE": 1.57, "rev-vdW-DF2": 1.42}, {"member": "Br", "r²SCAN+rVV10": 1.87, "RPBE": 1.76, "rev-vdW-DF2": 1.56}, {"member": "I", "r²SCAN+rVV10": 1.37, "RPBE": 1.3, "rev-vdW-DF2": 1.09}], "agreement": {"margin": 0.03, "all methods": {"on_each_member's_sign": {"agree": 4, "disagree": 0}, "on_each_pair's_order": {"agree": 6, "disagree": 0}}, "RPBE against r²SCAN+rVV10": {"on_each_member's_sign": {"agree": 4, "disagree": 0}, "on_each_pair's_order": {"agree": 6, "disagree": 0}, "mean_difference": -0.085, "mean_absolute_difference_as_percent_of_the_mean_size": 4.5, "mean_absolute_difference_in_changes_between_members_as_percent_of_their_mean_size": 5.2}, "rev-vdW-DF2 against r²SCAN+rVV10": {"on_each_member's_sign": {"agree": 4, "disagree": 0}, "on_each_pair's_order": {"agree": 6, "disagree": 0}, "mean_difference": -0.233, "mean_absolute_difference_as_percent_of_the_mean_size": 12.3, "mean_absolute_difference_in_changes_between_members_as_percent_of_their_mean_size": 14.0}}}, {"quantity": "the energy to take off Ag(g), in eV", "methods_and_checks": ["r²SCAN+rVV10. Each value is one local removal from the lowest structure that a search found, with ligands from within 5 Å. What stays behind was only relaxed, so a value is an upper bound, and can jump by several eV between members with the atom that was within reach and how well its hole heals. All the methods share those structures, so their agreement doesn't make such a jump a trend in etching. None has been checked against a measurement. RPBE and rev-vdW-DF2 are single points on the r²SCAN+rVV10 structures and lattice, and of those only rev-vdW-DF2 has dispersion. The cell keeps the untreated lattice, so a modified layer can be strained. Energies have no zero-point, thermal or spin–orbit terms, and none is a barrier."], "members": [{"member": "F", "note": "Bonds cut: 8 Ag–Ag and 3 Ag–F.", "r²SCAN+rVV10": 3.8, "RPBE": 2.17, "rev-vdW-DF2": 3.24}, {"member": "Cl", "note": "Bonds cut: 7 Ag–Ag and 2 Ag–Cl.", "r²SCAN+rVV10": 3.17, "RPBE": 1.96, "rev-vdW-DF2": 2.76}, {"member": "Br", "note": "Bonds cut: 4 Ag–Br and 1 Ag–Ag.", "r²SCAN+rVV10": 3.97, "RPBE": 2.94, "rev-vdW-DF2": 3.45}, {"member": "I", "note": "Bonds cut: 2 Ag–Ag and 2 Ag–I.", "r²SCAN+rVV10": 3.79, "RPBE": 2.86, "rev-vdW-DF2": 3.29}], "agreement": {"margin": 0.03, "all methods": {"on_each_member's_sign": {"agree": 4, "disagree": 0}, "on_each_pair's_order": {"agree": 5, "disagree": 0, "too_close_to_tell": 1}}, "RPBE against r²SCAN+rVV10": {"on_each_member's_sign": {"agree": 4, "disagree": 0}, "on_each_pair's_order": {"agree": 5, "disagree": 0, "too_close_to_tell": 1}, "mean_difference": -1.2, "mean_absolute_difference_as_percent_of_the_mean_size": 32.6, "mean_absolute_difference_in_changes_between_members_as_percent_of_their_mean_size": 94.6}, "rev-vdW-DF2 against r²SCAN+rVV10": {"on_each_member's_sign": {"agree": 4, "disagree": 0}, "on_each_pair's_order": {"agree": 5, "disagree": 0, "too_close_to_tell": 1}, "mean_difference": -0.497, "mean_absolute_difference_as_percent_of_the_mean_size": 13.5, "mean_absolute_difference_in_changes_between_members_as_percent_of_their_mean_size": 19.5}}}, {"quantity": "the energy to take off AgX(g), in eV", "methods_and_checks": ["r²SCAN+rVV10. Each value is one local removal from the lowest structure that a search found, with ligands from within 5 Å. What stays behind was only relaxed, so a value is an upper bound, and can jump by several eV between members with the atom that was within reach and how well its hole heals. All the methods share those structures, so their agreement doesn't make such a jump a trend in etching. None has been checked against a measurement. RPBE and rev-vdW-DF2 are single points on the r²SCAN+rVV10 structures and lattice, and of those only rev-vdW-DF2 has dispersion. The cell keeps the untreated lattice, so a modified layer can be strained. Energies have no zero-point, thermal or spin–orbit terms, and none is a barrier."], "members": [{"member": "Cl", "note": "Bonds cut: 1 Ag–Ag and 4 Ag–Cl. It had 1 of its 1 ligand already.", "r²SCAN+rVV10": 2.6, "RPBE": 0.87, "rev-vdW-DF2": 2.13}, {"member": "Br", "note": "Bonds cut: 2 Ag–Ag and 3 Ag–Br. It had 1 of its 1 ligand already.", "r²SCAN+rVV10": 2.4, "RPBE": 1.29, "rev-vdW-DF2": 2.04}, {"member": "I", "note": "Bonds cut: 2 Ag–Ag and 2 Ag–I. It had 1 of its 1 ligand already.", "r²SCAN+rVV10": 2.35, "RPBE": 1.27, "rev-vdW-DF2": 2.05}], "agreement": {"margin": 0.03, "all methods": {"on_each_member's_sign": {"agree": 3, "disagree": 0}, "on_each_pair's_order": {"agree": 0, "disagree": 2, "too_close_to_tell": 1}}, "RPBE against r²SCAN+rVV10": {"on_each_member's_sign": {"agree": 3, "disagree": 0}, "on_each_pair's_order": {"agree": 0, "disagree": 2, "too_close_to_tell": 1}, "mean_difference": -1.31, "mean_absolute_difference_as_percent_of_the_mean_size": 53.3, "mean_absolute_difference_in_changes_between_members_as_percent_of_their_mean_size": 260.0}, "rev-vdW-DF2 against r²SCAN+rVV10": {"on_each_member's_sign": {"agree": 3, "disagree": 0}, "on_each_pair's_order": {"agree": 2, "disagree": 0, "too_close_to_tell": 1}, "mean_difference": -0.377, "mean_absolute_difference_as_percent_of_the_mean_size": 15.4, "mean_absolute_difference_in_changes_between_members_as_percent_of_their_mean_size": 68.0}}}]}